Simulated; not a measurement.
{"formula": "YIr3P", "space_group": "I4mm", "property": "electric field gradients and quadrupole couplings", "method": {"name": "r²SCAN", "program": "dft", "known_error": "These runs use's own PAW data, which differ from the ground state's."}, "notes": ["The gradients are for atoms at rest. Vzz is the tensor's principal value of largest size. A coupling is the size of eQVzz/h, for the isotope's tabulated quadrupole moment Q (Stone, IAEA, INDC(NDS)-0833, 2021). A site's number counts its element's sites in the structure's order.", "Spin–orbit coupling is left out, which can move the gradients at and beside Ir. In our tests it moved some heavy elements' by next to nothing, and Bi's in Bi₂Se₃ by over half."], "caution": "Some of these results are doubtful; see the notes after them.", "values": {"sites": {"Y": {"Vzz_1e21_V_per_m2": 3.96, "asymmetry": 0.0}, "Ir1": {"Vzz_1e21_V_per_m2": -10.9, "asymmetry": 0.0, "Vzz_axis": "along c (towards a neighbouring P)", "isotope": "191Ir", "quadrupole_coupling_size_MHz": 214, "highest_NQR_line_MHz": 107}, "Ir2": {"Vzz_1e21_V_per_m2": 8.46, "asymmetry": 0.47, "Vzz_axis": "along c", "isotope": "191Ir", "quadrupole_coupling_size_MHz": 167, "highest_NQR_line_MHz": 86.6}, "P": {"Vzz_1e21_V_per_m2": -4.24, "asymmetry": 0.0}}}, "structure": {"cell": {"a": 3.961, "c": 10.559}, "sites": [["Y", "2a", 0, 0, 0], ["Ir", "2a", 0, 0, 0.4148], ["Ir", "4b", 0, 0.5, 0.2415], ["P", "2a", 0, 0, 0.6245]], "relaxed_in": "r²SCAN", "starting_structure": "a calculated one from the Alexandria database"}, "ground_state": {"method": "r²SCAN", "program": "dft", "energy_above_hull_meV_per_atom": 0, "magnetic_order": "none"}, "notes_on_the_results": {"notes": ["By Löwdin's projections in the DFT code, Ir1's d orbitals hold 8.07 electrons, and dxy + dx²−y² − (dxz + dyz)/2 − dz² is +0.33, with z along the axis of Vzz; Ir2's d orbitals hold 8.07 electrons, and dxy + dx²−y² − (dxz + dyz)/2 − dz² is −0.16, with z along the axis of Vzz. These counts move charge from anions to cations, so they compare only between sites with like neighbours, and to about 0.03 electron. A positive imbalance makes Vzz more positive, but uneven p orbitals, which aren't counted, often outweigh it.", "The gradient at Ir1 and Ir2 is less sure than the known error says.", "At Y and P, a coarser mesh of k-points may change the gradient by up to a quarter, or by 0.04 × 10²¹ V/m² where it is small."]}, "run_times": {"this_property": ["r²SCAN single point with electric field gradients (5 atoms, 5,400 k-points): 39 s on 4 vCPUs (Intel Xeon).", "r²SCAN single point with electric field gradients on a coarser k-mesh as a check (5 atoms, 2,304 k-points): 40 s on 4 vCPUs (Intel Xeon).", "r²SCAN single point (5 atoms, 1,125 k-points): 17 s on 4 vCPUs (AMD EPYC).", "Together these used 6.4 vCPU-minutes."]}}